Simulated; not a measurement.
{"formula": "MgZn2BeO4", "space_group": "I-42m", "property": "band gap under pressure", "method": {"name": "r²SCAN, from cells of slightly less and more volume with the shape and atoms relaxed, at 0 K", "program": "dft", "known_error": "In our tests of r²SCAN on nine mostly stiff crystals without moments, the gap's dE/d ln V was on average 1.0 eV from the measured one and its dE/dP 7 meV per GPa, though a soft crystal's error per GPa can be many times that."}, "notes": ["The remaining notes are on the crystal's structure and ground state.", "The gap in r²SCAN is typically 20 to 30% too narrow, by our tests."], "structure": {"cell": {"a": 4.387, "c": 8.591}, "sites": [["Mg", "2a", 0, 0, 0], ["Zn", "4d", 0, 0.5, 0.25], ["Be", "2b", 0, 0, 0.5], ["O", "8i", 0.2212, 0.2212, 0.3888]], "relaxed_in": "r²SCAN", "starting_structure": "a calculated one from the Alexandria database"}, "values": {"gap_slope_with_pressure_meV_per_GPa": 21.2, "gap_slope_with_log_volume_eV": -3.35, "least_direct_gap_slope_with_log_volume_eV": -3.35, "hydrostatic_bulk_modulus_GPa": 158}, "ground_state": {"method": "r²SCAN", "program": "dft", "energy_above_hull_meV_per_atom": 76, "band_gap_eV": 2.77, "magnetic_order": "none"}, "notes_on_the_results": {"notes": ["With 2% less and more volume (steps of 0.02 in ln V), and the shape and atoms relaxed, the pressure changes by +3.30 and −3.04 GPa, which is a bulk modulus of 158 GPa. Each 1% of volume changes a by 0.31% and c by 0.37%.", "The r²SCAN gap changes by +67 meV when squeezed and by −67 meV when stretched, so dE/d ln V is −3.35 eV and dE/dP is 21.2 meV per GPa.", "The gap stays direct, so the least direct gap has nearly the same slope."]}, "run_times": {"this_property": ["r²SCAN relaxation in a fixed cell, 5 runs (8 atoms, 432 k-points): from 11 s (1 step) to 15 s (3 steps) on 4 vCPUs (AMD EPYC), summing to 65 s.", "r²SCAN single point with band energies, 3 runs (8 atoms): from 10 s (5×5×5 k-mesh, bands at 39 k-points) to 12 s (128 k-points, bands at 49 k-points) on 4 vCPUs (AMD EPYC), summing to 34 s.", "Together these used 6.6 vCPU-minutes."]}}